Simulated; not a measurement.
{"formula": "Ag2V4O11", "space_group": "C2/m", "property": "band gap", "method": {"name": "HSE06, without phonons or spin–orbit coupling, but for the values that name the coupling", "program": "dft", "known_error": "In our tests on nine compounds of Cu with an early transition metal, HSE06 was usually too wide, by 0.3 eV on average, and in two such oxides of Ag it was within 0.25."}, "notes": ["HSE06's band edges were sought on its k-mesh, at points where the ground state's bands lie at or near their edges, and where its own levels pointed to a narrower gap. So a place that symmetry doesn't fix is usually taken from those bands, and is only rough.", "Coordinates of k are in the reciprocal axes of the conventional cell."], "values": {"band_gap_eV": 1.89, "gap_type": "indirect", "valence_top_at": "near k = (1.01, 0.28, −0.48)", "conduction_bottom_at": "zone-boundary point k = (0, 0, 0.5)", "least_direct_gap_eV": 2.11, "least_direct_gap_at": "zone-boundary point k = (0, 0, 0.5)", "band_gap_with_spin_orbit_eV": 1.86}, "measured": ["Measured on V4Ag2O11 (C2/m): band gap 2.0 eV (nanostructure, diffuse reflectance).", "Measured on V4Ag2O11 (C2/m): band gap 2.1 eV (nanostructure, UV-vis absorption)."], "structure": {"cell": {"a": 15.269, "b": 3.542, "c": 9.444, "beta": 127.24}, "sites": [["Ag", "4i", 0.1166, 0, 0.725], ["V", "4i", 0.1461, 0, 0.1497], ["V", "4i", 0.3662, 0, 0.5776], ["O", "2a", 0, 0, 0], ["O", "4i", 0.1653, 0, 0.4093], ["O", "4i", 0.178, 0, 0.0167], ["O", "4i", 0.3186, 0, 0.3582], ["O", "4i", 0.3465, 0, 0.7821], ["O", "4i", 0.5006, 0, 0.312]], "relaxed_in": "r²SCAN", "starting_structure": "a measured one from the Crystallography Open Database"}, "ground_state": {"method": "r²SCAN", "program": "dft", "energy_above_hull_meV_per_atom": 4, "band_gap_eV": 0.82, "magnetic_order": "none"}, "notes_on_the_results": {"notes": ["The gap with spin–orbit coupling is HSE06's, less the 0.03 eV that the coupling takes from the gap in r²SCAN on this structure."]}, "run_times": {"this_property": ["HSE06 single point with band energies (17 atoms, 81 k-points, bands at 8 k-points): 4.0 min on 16 vCPUs (AMD EPYC).", "r²SCAN+SOC single point with band energies (17 atoms, 81 k-points, with a search for the band edges): 6.5 min on 16 vCPUs (Intel Xeon).", "Together these used 2.8 vCPU-hours.", "Of these, the runs added for a study of the band edges with spin–orbit coupling used 1.7 vCPU-hours."]}}